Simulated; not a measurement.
{"formula": "Ba2GeTe3", "space_group": "C2/c", "property": "band gap", "method": {"name": "HSE06, without phonons or spin–orbit coupling, but for the values that name the coupling", "program": "dft", "known_error": "In our tests on 150 semiconductors to which it gave 1 to 4 eV, HSE06 missed the measured gap by 0.3 eV on average, and was up to about 1 eV too narrow in ionic ones."}, "notes": ["HSE06's band edges were sought on its k-mesh, at points where the ground state's bands lie at or near their edges, and where its own levels pointed to a narrower gap. So a place that symmetry doesn't fix is usually taken from those bands, and is only rough.", "The change that spin–orbit coupling makes to the gap is from HSE06 made self-consistent with it.", "In our tests on 16 gaps under 4 eV, HSE06 with the coupling was 0.2 eV narrower than measured on average, and it can be 1 eV narrower in an ionic crystal.", "Coordinates of k are in the reciprocal axes of the conventional cell."], "values": {"band_gap_eV": 2.26, "gap_type": "indirect", "valence_top_at": "near k = (0.26, 0, 0.4)", "conduction_bottom_at": "Γ", "least_direct_gap_eV": 2.39, "least_direct_gap_at": "Γ", "band_gap_with_spin_orbit_eV": 2.16, "least_direct_gap_with_spin_orbit_eV": 2.2}, "structure": {"cell": {"a": 15, "b": 6.908, "c": 9.44, "beta": 108.35}, "sites": [["Ba", "8f", 0.1721, 0.0013, 0.0859], ["Ge", "4e", 0, 0.4563, 0.25], ["Te", "4e", 0, 0.0591, 0.25], ["Te", "8f", 0.1467, 0.4991, 0.5735]], "relaxed_in": "r²SCAN+rVV10", "starting_structure": "a calculated one from the Alexandria database"}, "ground_state": {"method": "r²SCAN+rVV10", "program": "dft", "energy_above_hull_meV_per_atom": 134, "band_gap_eV": 1.91, "band_gap_with_spin_orbit_eV": 1.82, "magnetic_order": "none"}, "run_times": {"this_property": ["HSE06 single point with band energies (12 atoms, 30 k-points, bands at 6 k-points): 26 s on 32 vCPUs (AMD EPYC).", "HSE06 single point with band energies (12 atoms, 12 k-points, bands at 1 k-point): 8 s on 16 vCPUs (AMD EPYC).", "HSE06+SOC single point with band energies (12 atoms, 12 k-points, bands at 1 k-point): 45 s on 32 vCPUs (AMD EPYC).", "Together these used 40 vCPU-minutes."]}}